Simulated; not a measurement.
{"formula": "NaCrSi2O6", "space_group": "C2/c", "property": "the elastic constants, and the bulk, shear and Young's moduli, in a hybrid", "method": {"name": "small strains in a hybrid, starting from the crystal as relaxed in HSEsol", "program": "dft", "run_in": "HSEsol", "as_run": ["The DFT code strained the relaxed crystal in HSEsol. Its stresses aren't corrected for its coarse k-mesh, since we make no such correction for a magnetic insulator."], "in_general": "The crystal is strained slightly along each independent direction, in the hybrid that relaxed it and its own magnetic order. Each cell's atoms are relaxed on a coarse k-mesh, and r²SCAN's change of stress on a fine one corrects for that, except in a magnetic or correlated insulator, or where a strain nearly closes r²SCAN's gap. The moduli are Hill's means at 0 K. The DFT code relaxes the crystal and each strained cell's atoms, and gives the stresses. Our own scripts combine them and fit the constants."}, "notes": ["The DFT code strained the relaxed crystal in HSEsol. Its stresses aren't corrected for its coarse k-mesh, since we make no such correction for a magnetic insulator."], "values": {"bulk_modulus_in_GPa": 138, "shear_modulus_in_GPa": 82, "Young's_modulus_in_GPa": 205}, "structure": {"cell": {"a": 9.52, "b": 8.647, "c": 5.247, "beta": 107.71}, "sites": [["Na", "4e", 0, 0.201, 0.25], ["Cr", "4e", 0, 0.5916, 0.25], ["Si", "8f", 0.2074, 0.092, 0.7666], ["O", "8f", 0.1132, 0.4207, 0.1358], ["O", "8f", 0.1393, 0.2601, 0.6967], ["O", "8f", 0.1464, 0.0094, 0.991]], "relaxed_in": "HSEsol", "starting_structure": "a measured one from the Crystallography Open Database"}, "notes_on_the_results": {"notes": ["Elastic constants in GPa (atoms relaxed under strains of about 1%, x along a and y in the plane of a and b): C₁₁ = 236, C₁₂ = 98.0, C₁₃ = 63.1, C₂₂ = 234, C₂₃ = 75.5, C₃₃ = 310, C₄₄ = 76.2, C₅₅ = 59.1, C₆₆ = 106, C₁₅ = 15.3, C₂₅ = 8.1, C₃₅ = 11.5, C₄₆ = −0.9.", "A polycrystal, by Hill's mean: bulk modulus 138 GPa, shear modulus 81.7 GPa, Young's modulus 205 GPa, Poisson's ratio 0.25."]}, "run_times": {"this_calculation": ["HSEsol relaxation in a fixed cell for the elastic constants, 9 runs (20 atoms, 18 k-points, spin-polarised): from 4.3 min (7 steps) to 13 min (10 steps) on 16 vCPUs, summing to 62 min."]}}